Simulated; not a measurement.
{"formula": "SnO", "space_group": "P4/nmm", "property": "point defect", "of": {"defect": "interstitial Sn"}, "method": {"name": "HSE06 supercell at one k-point, with the atoms relaxed from where r²SCAN+rVV10 left them after a search in PBEsol, and corrected for its size, with r²SCAN+rVV10's changes of energy in a larger supercell of 100 atoms", "program": "VASP 6.6.1, with our DFT code for the band gap and the permittivities, our DFT code for the step to the valence-band top and the gap's change on relaxing, and pydefect 0.10.1 for the correction", "known_error": "This sort of defect wasn't checked systematically, but donors' levels deeper than 0.1 eV were 0.3 eV from measured ones on average, and anion vacancies' 0.5 eV; those tests had no larger supercell, no relaxation in the hybrid and no host whose gap r²SCAN closes. Any check of this hybrid's levels against measurement, here or in the notes, used r²SCAN's step from the supercell's highest filled level to the valence-band top. None was repeated with the hybrid's own step, which is used here. That step is calculated in our DFT code, and is taken to be the same in VASP."}, "notes": ["Each charge's spin was chosen in PBEsol, at a k-point that splits degenerate levels, so a higher one may be the true one. Only the nearest neighbours are listed, so longer bonds may be left out.", "The values leave out spin–orbit coupling."], "caution": "Some of these results are doubtful; see the notes after them.", "values": {"host_band_gap_eV": 0.34, "stable_charges": [2, 1, 0], "further_charges_may_be_stable": true, "transition_levels": [{"charges": "+2/+1", "above_valence_band_eV": 0.14, "below_conduction_band_eV": 0.2}, {"charges": "+1/0", "above_valence_band_eV": null, "below_conduction_band_eV": null}]}, "structure": {"origin_choice": 2, "cell": {"a": 3.794, "c": 4.767}, "sites": [["Sn", "2c", 0.25, 0.25, 0.2403], ["O", "2a", 0.75, 0.25, 0]], "relaxed_in": "r²SCAN+rVV10", "starting_structure": "a measured one from the Crystallography Open Database"}, "ground_state": {"method": "r²SCAN+rVV10", "program": "our DFT code", "energy_above_hull_meV_per_atom": 39, "magnetic_order": "none"}, "notes_on_the_results": {"notes": ["Charges from +4 to −2 were calculated, in a supercell of 48 atoms whose images lie 9.7 Å apart. There, at one mean-value k-point, away from Γ, VASP relaxed 27 defect structures with PBEsol, and then, with r²SCAN+rVV10, the best at each charge that the defect held. A relaxation stops, often at its first step in the second functional, once it is predicted to gain under 4 meV more in the first or 8 meV in the second, and that gain is counted. One that runs out of steps may have up to 50 meV left. The size correction (after Kumagai and Oba) uses a static permittivity of 12 to 22 by axis, from our DFT code's perturbation theory with r²SCAN. That functional gives this crystal next to no gap, so the permittivity is a rough one, from a coarse k-mesh that avoids the points of high symmetry.", "VASP then relaxed the perfect cell and seven of the defect's structures in HSE06, on the same lattice but without dispersion forces. The perfect cell's atoms moved by up to 0.01 Å, which gained 0.02 eV, and the defect's structures were given the same moves beforehand. The valence-band top is the perfect cell's highest level, moved by HSE06's own step from its k-point to the true top. The gap of 0.34 eV is HSE06's by our DFT code on r²SCAN's structure, plus the 0.07 eV by which relaxing widened it in the crystal's own cell. The step from the perfect cell's highest filled level to the valence-band top is 0.27 eV, by two HSE06 runs in our DFT code: the relaxed perfect supercell at its one k-point, and the crystal's own cell on a k-mesh, with its atoms given that part of the supercell's moves which keeps the crystal's symmetry. Having only one k-point shifts that level, usually downwards through the exact exchange, and counting the step from it cancels that error.", "With r²SCAN+rVV10, VASP also relaxed the states that are stable or nearly so in a larger supercell, of 100 atoms whose images lie 12.3 Å apart, and corrected them likewise. That changed their energies by −0.02 eV at +2, −0.13 eV at +1 and +0.09 eV at 0. HSE06 wasn't run in that cell, and its energies at those charges are given the same changes. A still larger cell might move a level by up to as much again, either way.", "As the Fermi level rises through the gap, the defect's charge goes from +2 to +1, then 0. (+2/+1) lies 0.14 eV above the valence-band top and 0.20 eV below the conduction-band bottom. (+1/0) isn't settled: at a charge of 0, a further electron may well be held like the one before it, but this method can't show by how much. It isn't known whether the defect can turn negative.", "Counting from the valence-band top, the study from r²SCAN+rVV10's energies, in HSE06's gap of 0.27 eV on r²SCAN's structure, has (+2/+1) at 0.10 eV; (+1/0) not settled.", "At a charge of +2, it has 5 Sn at 2.62 to 2.94 Å and 4 O at 2.97 to 3.05 Å, and one Sn atom has moved 1.0 Å away from it. At a charge of +1, with one unpaired electron and 37% of the atoms' spin on one Sn, it has 5 Sn at 2.62 to 2.97 Å and 4 O at 2.98 to 3.01 Å, and one Sn atom has moved 1.0 Å away from it.", "At a charge of 0 it can rearrange, but the best such structure that was found misses being stable by 0.29 eV where it comes nearest: it has 2 O at 2.20 Å, and one Sn atom has moved 1.1 Å away from it.", "The defect's own relaxation in HSE06 gained 0.02 eV at +4, 0.02 eV at +3, 0.02 eV at +2, 0.02 eV at +1, 0.08 eV at 0, 0.02 eV at −1 and 0.03 eV at −2.", "At a charge of −2 at least one starting structure didn't settle, or rearranged the whole cell, and is left out. That near the valence-band top, and at so high a charge, (+2/+1) may not lie in the gap at all, given the error of the correction for the cell's size. Not every starting structure settled in the search for a distortion that traps an electron at a charge of +2, so a lower state at a charge of +1 may have been missed.", "These further numbers aren't settled. By HSE06's own states, at +4, +3, +2, +1, 0, −1 and −2, (+1/0) lies 0.28 eV inside the conduction band.", "The remaining notes are on the crystal's structure and ground state.", "Only estimates put some other structures of this formula higher, so one may still be lower. They rest partly on a stored DFT result in our DFT code's r²SCAN+rVV10, and partly on structures that a learned potential relaxed, and DFT didn't.", "The ground state's bands, in r²SCAN+rVV10, touch or overlap only slightly, and that functional can close a real gap."]}, "run_times": {"this_property": ["Our DFT code, r²SCAN single point, 2 runs (4 atoms): 3 s (150 k-points) and 3 s (588 k-points) on 4 vCPUs (AMD EPYC).", "Our DFT code, r²SCAN single point with band energies, 3 runs (4 atoms): from 3 s (320 k-points, bands at 12 k-points) to 4 s (320 k-points, bands at 175 k-points) on 4 vCPUs (AMD EPYC), summing to 10 s.", "Our DFT code, r²SCAN single point with band energies (4 atoms, 320 k-points, bands at 899 k-points): 4 s on 16 vCPUs (AMD EPYC).", "Our DFT code, HSE06 single point with band energies (4 atoms, 216 k-points, bands at 1 k-point): 10 s on 16 vCPUs (AMD EPYC).", "Our DFT code, r²SCAN DFPT permittivity and Born charges with their ground state (4 atoms, 108 k-points): 29 s on 4 vCPUs (AMD EPYC).", "Our DFT code, r²SCAN DFPT Γ-point phonons with their ground state (4 atoms, 108 k-points): 23 s on 4 vCPUs (AMD EPYC).", "pydefect, finite-size charge corrections, 35 runs: 2 to 3 s each on 4 vCPUs, summing to 79 s.", "Our DFT code, HSE06 single point of the perfect supercell for the step to the valence-band top (48 atoms, 1 k-point): 22 s on 16 vCPUs (Intel Xeon).", "Our DFT code, HSE06 single point with band edges, on the relaxed atoms, for the step to the valence-band top (4 atoms, 294 k-points): 13 s on 16 vCPUs (Intel Xeon).", "Our DFT code, HSE06 single point with band edges for the step to the valence-band top (4 atoms, 294 k-points): 7 s on 16 vCPUs (Intel Xeon).", "Its runs, timed or not, include those on the perfect crystal, and the semilocal search for the defect's structures."]}}